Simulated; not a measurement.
{"formula": "CaSnF6", "space_group": "Fm-3m", "property": "Bader charges", "method": {"name": "r²SCAN, with Bader's analysis of the density", "program": "our DFT code", "known_error": "In our tests on over 100 crystals, our DFT code's and VASP's mean charges of an element differed by 0.01 e in the median, and by about 0.3 e at most, in perchlorates, where our DFT code's match a calculation with all the electrons."}, "notes": ["A Bader charge is not an oxidation state: in a salt it's usually smaller, and in an alloy it also counts how the atoms share the space.", "Our own script averages the atoms' charges, and gives any maximum of the density on a bond between two like atoms of a non-metal or metalloid to those atoms.", "The values leave out spin–orbit coupling.", "The remaining notes are on the crystal's structure and ground state.", "The gap of a halide in r²SCAN is typically 25 to 35% too narrow, by our tests."], "structure": {"cell": {"a": 8.427}, "sites": [["Ca", "4a", 0, 0, 0], ["Sn", "4b", 0.5, 0.5, 0.5], ["F", "24e", 0.2664, 0, 0]], "relaxed_in": "r²SCAN", "starting_structure": "a calculated one from the Materials Project"}, "values": {"mean_charges_e": {"Ca": 1.73, "Sn": 2.88, "F": -0.77}, "mean_basin_volumes_Å3": {"Ca": 12.0, "Sn": 9.2, "F": 17.5}}, "ground_state": {"method": "r²SCAN", "program": "our DFT code", "energy_above_hull_meV_per_atom": 0, "magnetic_order": "none"}, "notes_on_the_results": {"notes": ["The basins leave out 16% of the cell, where the density is under 0.001 electrons per bohr³."]}, "run_times": {"this_property": ["Our DFT code, r²SCAN single point with Bader charges (8 atoms, 7×7×7 k-mesh): 3 s on 4 vCPUs (AMD EPYC)."]}}